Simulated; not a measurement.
{"formula": "TeOF2", "space_group": "Pca2_1", "property": "refractive index and optical absorption", "method": {"name": "r²SCAN+rVV10 by independent particles, moved to HSE06's gap, without excitons, local fields, phonons or spin–orbit coupling", "program": "dft", "known_error": "In our tests on 54 crystals with direct gaps over 1.2 eV, it missed the refractive index measured below the gap by 3% on average, while Abbe numbers were about a quarter too high, and absorption near the edge was often only half the measured."}, "notes": ["Local fields would lower the index and the absorption most for light polarised perpendicular to its chains. If p, d or f levels of Te form a band edge, spin–orbit coupling mixes them, which can shrink the spread between polarisations.", "Coordinates of k are in the reciprocal axes of the conventional cell.", "The remaining notes are on the crystal's structure and ground state.", "The gap of a halide in r²SCAN+rVV10 is typically 25 to 35% too narrow, by our tests."], "caution": "Some of these results are doubtful; see the notes after them.", "structure": {"cell": {"a": 5.819, "b": 7.751, "c": 5.6}, "sites": [["Te", "4a", 0.0346, 0.1827, 0], ["O", "4a", 0.2264, 0.0908, 0.3183], ["F", "4a", 0.1, 0.727, 0.2075], ["F", "4a", 0.1692, 0.399, 0.0423]], "relaxed_in": "r²SCAN+rVV10", "starting_structure": "a guess, made by putting other elements into another crystal's structure, and relaxing or resizing it with learned potentials"}, "values": {"refractive_index_at_long_wavelengths": 1.83, "electronic_permittivity": 3.34, "refractive_index_at_589_nm": 1.87, "refractive_index_at_589_nm_by_polarisation": {"along a": 1.88, "along b": 1.8, "along c": 1.93}, "birefringence_at_long_wavelengths": 0.111, "birefringence_at_589_nm": 0.126, "abbe_number": 27, "onset_of_direct_absorption_at_1_per_μm_eV": 4.71, "onset_above_band_gap_eV": 0.02, "onset_of_direct_absorption_at_10_per_μm_eV": 5.09, "direct_absorption_at_589_nm_per_μm": 0, "efficiency_of_an_ideal_solar_cell_0.5_μm_thick_by_direct_absorption_percent": 0.0}, "ground_state": {"method": "r²SCAN+rVV10", "program": "dft", "energy_above_hull_meV_per_atom": 69, "magnetic_order": "none"}, "notes_on_the_results": {"notes": ["Every transition is moved up by 0.84 eV, which makes the least direct gap 4.69 eV, as in HSE06. That is also its band gap.", "The transition across r²SCAN+rVV10's least direct gap, at the zone-boundary point k = (0, 0.5, 0), is allowed: its Kane energy 2|p|²/m is 1.07 eV, as a mean over polarisations (3.2 along a, 0.00 along b and 0.00 along c).", "Some polarisation reaches 1 per μm at 4.69 eV, and at 5.03 eV all of them do, a spread of 0.34 eV. By axis, it is first reached at 4.69 eV along a, 5.03 eV along b and 4.99 eV along c.", "Up to 12 eV, the mean ε₂, smoothed by 0.1 eV, has peaks of 4.1 at 6.1 eV, 4.4 at 7.9 eV, 3.7 at 8.5 eV and 2.5 at 10.3 eV.", "Spin–orbit coupling, which is left out, narrows the least direct gap by 0.09 eV, and may move the onsets by as much.", "The onsets share the error of HSE06's gap. In our tests on crystals other than halides to which it gave 4 to 6 eV, HSE06 missed 14 measured band gaps by 0.4 eV on average, nearly always too narrow, and 28 edges of absorption by as much, either way.", "The remaining notes are on the crystal's structure and ground state.", "The crystal lies 69 meV per atom above another structure of this formula, a measured one (COD 1521091) in space group P2_1."]}, "run_times": {"this_property": ["HSE06 single point with band energies (16 atoms, 24 k-points, bands at 2 k-points): 14 s on 16 vCPUs (AMD EPYC).", "r²SCAN+rVV10 single point with independent-particle optics (16 atoms, 72 k-points, 36-point k-mesh for the optics, 125 bands, k·p interpolation between the k-points): 54 s on 4 vCPUs (AMD EPYC).", "r²SCAN+rVV10 single point with independent-particle optics (16 atoms, 72 k-points, 1 k-point for the optics, 30 empty bands): 35 s on 4 vCPUs (AMD EPYC).", "Together these used 9.7 vCPU-minutes."]}}